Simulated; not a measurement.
{"formula": "Ga7AlAs8", "space_group": "F-43m", "property": "a dopant's or impurity's charge states, levels and formation energy", "of": {"defect": "Ta on Al's site"}, "series": ["Guests on Al's site in Ga7AlAs8 (F-43m)", "Ta on Al's site in different crystals"], "results": {"r²SCAN": {"method": {"name": "r²SCAN supercell at one k-point, searched from several starting structures in PBEsol, corrected for its size, and set against HSE06's band edges, with the energies of the states that are stable or nearly so from a larger supercell of 128 atoms at four k-points", "program": "VASP 6.6.1 for the supercells and the alignment of the band edges, and our DFT code for the host's permittivities, gap in HSE06 and competing phases, with our own scripts for the search, the relaxations and the size correction", "known_error": "As it's run here, against 33 measured levels of 4d and 5d metals on a site (21 in Si or Ge), this method was 0.18 eV off on average, or 14% of the gap (35% at worst), and mostly too high, where guessing mid-gap is 26% off. Any that it didn't find in the gap (5) count as at its edge. That passed our mark. The tests of the method as it's run here weren't blind: the calculation, and our rules for which values count, were refined after results on those cases had been seen, though nothing was fitted to them. Formation energies were checked only for 8 interstitial 3d metals in Si, and were 0.43 eV (16%) from measured ones on average, and mostly too low.", "formation_energies": "They are VASP's, all shifted by under 0.01 eV, which is our DFT code's difference from it on single points at a charge of 0, each with its own elements. That is because VASP's PAW files here are lighter."}, "values": {"host_band_gap_in_HSE06_eV": 1.48, "stable_charges": [2, 1, 0], "further_charges_may_be_stable": true, "transition_levels": [{"charges": "+2/+1", "above_valence_band_eV": 0.23, "below_conduction_band_eV": 1.25}, {"charges": "+1/0", "above_valence_band_eV": 0.6, "below_conduction_band_eV": 0.89}], "formation_energy_with_fermi_level_at_valence_band_top_eV": {"+2": 1.8, "+1": 2.03, "0": 2.63, "-1": 4.53}, "formation_energy_with_fermi_level_in_mid_gap_eV": 2.63, "growth_for_these_energies": {"favours_the_defect": "most", "chemical_potentials_from_elements_at_0_K_eV": {"Ta": -0.51, "Al": -0.49}, "in_equilibrium_with": ["solid AlAs from the Materials Project", "solid TaAs from the Materials Project"]}, "unpaired_electrons": {"+2": 0, "+1": 1, "0": 2}, "capture_of_a_carrier": {"check_of_the_relaxation_energy": {"method": "r²SCAN in VASP, on its own structures, corrected for each cell's size", "in_the_first_supercell_at_one_k_point_eV": 0.09, "in_128_atoms_with_four_k_points_eV": 0.1}, "charge_before": 1, "captures": "electron", "zero_phonon_line_eV": 0.89, "relaxation_energy_eV": 0.09, "mean_phonon_energy_meV": null, "huang_rhys_factor": null, "classical_barrier_to_nonradiative_capture_eV": null, "emission_peak_if_radiative_eV": 0.8, "emission_width_at_300_K_eV": 0.16}}, "bader_charges": {"method": "Bader's partition of r²SCAN's density in our DFT code, on VASP's structures and spins, in units of e. They are usually much smaller than formal charges.", "by_the_cell's_charge": {"+2": {"guest": 1.57, "atom_that_it_replaces": 2.1, "nearest_neighbours": [{"element": "As", "count": 4, "mean_charge": -0.87, "in_the_perfect_crystal": -1.11}]}, "+1": {"guest": 1.45, "atom_that_it_replaces": 2.1, "nearest_neighbours": [{"element": "As", "count": 4, "mean_charge": -0.89, "in_the_perfect_crystal": -1.11}]}, "0": {"guest": 1.29, "atom_that_it_replaces": 2.1, "nearest_neighbours": [{"element": "As", "count": 4, "mean_charge": -0.89, "in_the_perfect_crystal": -1.11}]}}}, "second_code": {"method": "Our DFT code repeated the stable states in r²SCAN as single points on VASP's structures and spins, with its own PAW files and its own energies of the elements. It then searched each for a lower electronic state, with the spin free and the atoms held. The structures, the band edges, any change in a larger supercell and any hydrogen-like estimate are taken from the first calculation, so those aren't checked.", "levels_above_valence_band": {"(+2/+1)": {"VASP_eV": 0.23, "dft_eV": 0.23, "difference_as_percent_of_the_gap": 0.1}, "(+1/0)": {"VASP_eV": 0.6, "dft_eV": 0.6, "difference_as_percent_of_the_gap": 0.1}}, "formation_energy_from_the_elements_in_mid_gap": {"VASP_eV": 2.61, "dft_eV": 2.61, "difference_as_percent": -0.1}, "search_by_charge": {"+2": "It found no state more than 0.05 eV lower.", "+1": "It found no state more than 0.05 eV lower.", "0": "It found no state more than 0.05 eV lower."}}, "g0w0": {"method": "Our DFT code ran G₀W₀ from r²SCAN, without spin–orbit coupling, on the host's own cell, with a k-mesh of 2×2×2, and on the defect's closed shells, with the supercell's 64 sites and one k-point. A closed shell's quasiparticle gives the level with the atoms held, and our own code corrects that for the cell's size, taking its charge as a point. VASP's energy of the relaxation that follows is added where an electron leaves, and subtracted where one arrives. A level that takes several electrons at once is the mean of its steps. These levels weren't converged in the cell's size or checked against measurements, and a d or f level can depend strongly on the functional from which G₀W₀ starts.", "host's_gap_eV": 1.55, "levels": {"(+2/+1)": {"r²SCAN's_level_as_percent_of_HSE06's_gap": 15, "G₀W₀'s_level_above_its_valence_band_eV": 0.37, "as_percent_of_its_gap": 24, "steps": [{"from_charge": 2, "to_charge": 1, "G₀W₀'s_level_with_the_atoms_held_eV": 0.53, "r²SCAN's_relaxation_energy_eV": 0.1, "change_in_a_larger_supercell_eV": -0.06}]}}}}, "HSE06": {"method": {"name": "HSE06 supercell at one k-point, with the atoms relaxed from where r²SCAN left them after a search in PBEsol, and corrected for its size, with r²SCAN's changes of energy in a larger supercell of 128 atoms at four k-points", "program": "Our DFT code, after the semilocal runs in VASP 6.6.1, with our own scripts for the search, the relaxations and the size correction", "known_error": "As it's run here, against 33 measured levels of 4d and 5d metals on a site (21 in Si or Ge), this method was 0.12 eV off on average, or 10% of the gap (32% at worst), and mostly too high, where guessing mid-gap is 26% off. Any that it didn't find in the gap (6) count as at its edge. That passed our mark. The tests of the method as it's run here weren't blind: the calculation, and our rules for which values count, were refined after results on those cases had been seen, though nothing was fitted to them."}, "values": {"host_band_gap_eV": 1.48, "stable_charges": [2, 1, 0], "transition_levels": [{"charges": "+2/+1", "above_valence_band_eV": 0.16, "below_conduction_band_eV": 1.32}, {"charges": "+1/0", "above_valence_band_eV": 0.62, "below_conduction_band_eV": 0.86}], "capture_of_a_carrier": {"check_of_the_relaxation_energy": {"method": "r²SCAN in VASP, on its own structures, corrected for each cell's size", "in_the_first_supercell_at_one_k_point_eV": 0.09, "in_128_atoms_with_four_k_points_eV": 0.1}, "charge_before": 1, "captures": "electron", "zero_phonon_line_eV": 0.86, "relaxation_energy_eV": 0.09, "mean_phonon_energy_meV": null, "huang_rhys_factor": null, "classical_barrier_to_nonradiative_capture_eV": null, "emission_peak_if_radiative_eV": 0.78, "emission_width_at_300_K_eV": 0.16}}}, "DD-RSH-CAM": {"method": {"name": "DD-RSH-CAM supercell at one k-point, with the atoms relaxed from where r²SCAN left them after a search in PBEsol, and corrected for its size, with r²SCAN's changes of energy in a larger supercell of 128 atoms at four k-points", "program": "Our DFT code, after the semilocal runs in VASP 6.6.1, with our own scripts for the search, the relaxations and the size correction", "known_error": "As it's run here, against 31 measured levels of 4d and 5d metals on a site (21 in Si or Ge), this method was 0.17 eV off on average, or 13% of the gap (32% at worst), and mostly too high, where guessing mid-gap is 25% off. Any that it didn't find in the gap (6) count as at its edge. That passed our mark. It gave no value for 2 more. The tests of the method as it's run here weren't blind: the calculation, and our rules for which values count, were refined after results on those cases had been seen, though nothing was fitted to them."}, "values": {"host_band_gap_eV": 1.71, "stable_charges": [2, 1, 0], "transition_levels": [{"charges": "+2/+1", "above_valence_band_eV": 0.19, "below_conduction_band_eV": 1.52}, {"charges": "+1/0", "above_valence_band_eV": 0.62, "below_conduction_band_eV": 1.08}], "capture_of_a_carrier": {"check_of_the_relaxation_energy": {"method": "r²SCAN in VASP, on its own structures, corrected for each cell's size", "in_the_first_supercell_at_one_k_point_eV": 0.09, "in_128_atoms_with_four_k_points_eV": 0.1}, "charge_before": 1, "captures": "electron", "zero_phonon_line_eV": 1.08, "relaxation_energy_eV": 0.09, "mean_phonon_energy_meV": null, "huang_rhys_factor": null, "classical_barrier_to_nonradiative_capture_eV": null, "emission_peak_if_radiative_eV": 1.0, "emission_width_at_300_K_eV": 0.16}}}}, "agreement": "The functionals r²SCAN, HSE06 and DD-RSH-CAM agree that this defect can turn positive (a donor level), and that it is stable at a charge of +2, +1 and 0. A level counts here however deep it is, and needn't dope the crystal. Further charges may be stable in r²SCAN. Of the levels that can be compared, (+1/0) differs most: r²SCAN, HSE06 and DD-RSH-CAM put it 41%, 42% and 36% of the way up their gaps, and differ by 6% of the gap. These results aren't independent: the hybrids start from r²SCAN's structures and spins, or from each other's, and try no other charge, and r²SCAN takes HSE06's band edges.", "formation_energy_from_the_elements_in_mid_gap": {"about": "The guest comes from its element at 0 K, and any atom that it replaces returns to its own, so no compound limits their chemical potentials. The Fermi level is in the middle of HSE06's gap, and each method has its own lowest charge there. The elements have r²SCAN's structures and magnetic orders in each method, but for weak moments and moves worth under 0.05 eV, and any change that r²SCAN found in a larger supercell is added in each. Unless it's noted otherwise, the r²SCAN and rev-vdW-DF2 values are VASP's, shifted by our DFT code's difference from it on single points in r²SCAN. The HSE06 value comes from the same code and supercells as its levels, with no dispersion forces. The rev-vdW-DF2 value comes from single points in VASP on r²SCAN's structures and spins, at each charge within 0.5 eV of the lowest in r²SCAN. HSE06's and rev-vdW-DF2's formation energies haven't been checked against measurements. The charge in mid-gap is 0 in r²SCAN, 0 in HSE06, +1 in rev-vdW-DF2. HSE06's value rests on elemental Ta, and a hybrid is poorly suited to a metal with partly filled d bands.", "r²SCAN": {"program": "VASP, shifted towards our DFT code", "charge": 0, "energy_eV": 2.61}, "HSE06": {"program": "our DFT code", "charge": 0, "energy_eV": 2.7, "by_charge_with_fermi_level_at_valence_band_top_eV": {"+2": 1.92, "+1": 2.08, "0": 2.7}}, "rev-vdW-DF2": {"program": "VASP, shifted towards our DFT code", "charge": 1, "energy_eV": 2.96}, "agreement": {"on_the_sign": "they agree", "spread_eV": 0.35, "spread_as_percent_of_the_mean_size": 13}}, "explaining_quantities": {"about": "These are for the first supercell, and the charges that came out stable, except those whose energy is only an estimate. Each functional relaxes from the last one's structure, and stops once it's predicted to gain under 8 meV more (16 in r²SCAN, after its first step), so distances may be a few hundredths of an Å off its own minimum, or still the last one's. One k-point can split bonds that should be equal, by as much as 6% for a soft centre in a narrow gap, and so a splitting of that size doesn't show a real distortion. A guest's move off its site may be false too. Orbitals are Kohn–Sham ones at the supercell's one k-point, which misses the band edges, and count from that functional's own valence-band top with no correction for the cell's charge, so they aren't transition levels. The nearest atoms needn't all be bonded.", "host_band_edges_on_r²SCAN's_structure_with_the_mean_potentials_aligned": {"r²SCAN": {"valence_band_top_eV": 0.0, "conduction_band_bottom_eV": 1.06}, "HSE06": {"valence_band_top_eV": -0.17, "conduction_band_bottom_eV": 1.31}}, "host_static_permittivity_in_r²SCAN_principal_values": [13.1, 13.1, 13.1], "r²SCAN": {"moments_and_shares": "within VASP's atomic spheres", "nearest_atoms_of_the_replaced_atom_Å": {"As": [2.45, 2.45, 2.45, 2.45]}, "by_charge": {"+2": {"no_atom_moved_in_this_functional": true, "nearest_atoms_Å": {"As": [2.46, 2.48, 2.48, 2.48]}, "guest_off_its_site_Å": 0.08, "largest_move_of_a_host_atom_Å": 0.08, "the_cell's_moment_μB": 0, "highest_filled_orbital": {"eV": -0.36, "percent_on_the_guest": 4}, "lowest_empty_orbital": {"eV": 0.58, "percent_on_the_guest": 62}}, "+1": {"nearest_atoms_Å": {"As": [2.51, 2.51, 2.51, 2.51]}, "guest_off_its_site_Å": 0.04, "largest_move_of_a_host_atom_Å": 0.08, "the_cell's_moment_μB": 1, "moment_on_the_guest_μB": 0.63, "highest_filled_orbital": {"eV": 0.26, "percent_on_the_guest": 62}, "lowest_empty_orbital": {"eV": 0.65, "percent_on_the_guest": 65}}, "0": {"nearest_atoms_Å": {"As": [2.52, 2.52, 2.52, 2.53]}, "guest_off_its_site_Å": 0.02, "largest_move_of_a_host_atom_Å": 0.08, "the_cell's_moment_μB": 2, "moment_on_the_guest_μB": 1.14, "highest_filled_orbital": {"eV": 0.47, "percent_on_the_guest": 65}, "lowest_empty_orbital": {"eV": 1.46, "percent_on_the_guest": 16}}}}, "HSE06": {"moments_and_shares": "Hirshfeld's and Voronoi's, in our DFT code", "nearest_atoms_of_the_replaced_atom_Å": {"As": [2.45, 2.45, 2.45, 2.45]}, "by_charge": {"+2": {"nearest_atoms_Å": {"As": [2.47, 2.49, 2.49, 2.49]}, "guest_off_its_site_Å": 0.06, "largest_move_of_a_host_atom_Å": 0.08, "the_cell's_moment_μB": 0, "highest_filled_orbital": {"eV": -0.39, "percent_on_the_guest": 3}, "lowest_empty_orbital": {"eV": 0.96, "percent_on_the_guest": 49}}, "+1": {"no_atom_moved_in_this_functional": true, "nearest_atoms_Å": {"As": [2.51, 2.51, 2.51, 2.51]}, "guest_off_its_site_Å": 0.04, "largest_move_of_a_host_atom_Å": 0.08, "the_cell's_moment_μB": 1, "moment_on_the_guest_μB": 0.75, "highest_filled_orbital": {"eV": 0.11, "percent_on_the_guest": 46}, "lowest_empty_orbital": {"eV": 1.1, "percent_on_the_guest": 50}}, "0": {"nearest_atoms_Å": {"As": [2.51, 2.51, 2.51, 2.52]}, "guest_off_its_site_Å": 0.0, "largest_move_of_a_host_atom_Å": 0.07, "the_cell's_moment_μB": 2, "moment_on_the_guest_μB": 1.39, "highest_filled_orbital": {"eV": 0.4, "percent_on_the_guest": 50}, "lowest_empty_orbital": {"eV": 1.83, "percent_on_the_guest": 17}}}}, "DD-RSH-CAM": {"moments_and_shares": "Hirshfeld's and Voronoi's, in our DFT code", "nearest_atoms_of_the_replaced_atom_Å": {"As": [2.44, 2.44, 2.44, 2.44]}, "by_charge": {"+2": {"nearest_atoms_Å": {"As": [2.48, 2.49, 2.49, 2.49]}, "guest_off_its_site_Å": 0.07, "largest_move_of_a_host_atom_Å": 0.09, "the_cell's_moment_μB": 0, "highest_filled_orbital": {"eV": -0.38, "percent_on_the_guest": 3}, "lowest_empty_orbital": {"eV": 1.03, "percent_on_the_guest": 48}}, "+1": {"no_atom_moved_in_this_functional": true, "nearest_atoms_Å": {"As": [2.5, 2.5, 2.5, 2.5]}, "guest_off_its_site_Å": 0.04, "largest_move_of_a_host_atom_Å": 0.08, "the_cell's_moment_μB": 1, "moment_on_the_guest_μB": 0.76, "highest_filled_orbital": {"eV": 0.1, "percent_on_the_guest": 45}, "lowest_empty_orbital": {"eV": 1.13, "percent_on_the_guest": 49}}, "0": {"nearest_atoms_Å": {"As": [2.52, 2.52, 2.52, 2.52]}, "guest_off_its_site_Å": 0.01, "largest_move_of_a_host_atom_Å": 0.08, "the_cell's_moment_μB": 2, "moment_on_the_guest_μB": 1.4, "highest_filled_orbital": {"eV": 0.36, "percent_on_the_guest": 50}, "lowest_empty_orbital": {"eV": 1.92, "percent_on_the_guest": 20}}}}}, "structure": {"host": {"relaxed_in": "r²SCAN", "relaxed_by": "our DFT code", "cell": {"a": 11.34}, "sites": [["Ga", "4a", 0, 0, 0], ["Ga", "24g", 0.0002, 0.25, 0.25], ["Al", "4b", 0.5, 0.5, 0.5], ["As", "16e", 0.3751, 0.3751, 0.3751], ["As", "16e", 0.875, 0.875, 0.875]], "starting_structure": "an ordered model of a disordered alloy, made by putting other elements into a structure from the Materials Project or the Crystallography Open Database and relaxing it with the learned potential PET-OMat"}, "defect_in_r²SCAN": {"supercell_vectors_Å": [[0.0, 11.34, 0.0], [-11.34, 0.0, 0.0], [0.0, 0.0, 11.34]], "the_16_nearest_atoms_from_the_guest_by_charge_Å": {"+2": [["As", 1.42, 1.42, -1.41], ["As", -1.38, -1.38, -1.52], ["As", -1.38, 1.52, 1.39], ["As", 1.52, -1.38, 1.39], ["Ga", -2.81, -2.81, -0.02], ["Ga", 0.03, -2.81, 2.82], ["Ga", -2.81, 0.03, 2.82], ["Ga", -2.82, 0.1, -2.93], ["Ga", 0.1, -2.82, -2.93], ["Ga", 2.93, -2.82, -0.1], ["Ga", -2.82, 2.93, -0.1], ["Ga", 2.93, 0.1, 2.82], ["Ga", 0.1, 2.93, 2.82], ["Ga", 2.92, 0.02, -2.91], ["Ga", 0.02, 2.92, -2.91], ["Ga", 2.92, 2.92, -0.02]], "+1": [["As", 1.44, 1.43, -1.47], ["As", -1.44, 1.47, 1.44], ["As", 1.49, -1.43, 1.43], ["As", -1.41, -1.42, -1.52], ["Ga", -2.83, -2.83, -0.01], ["Ga", 0.01, -2.84, 2.84], ["Ga", -2.85, 0.01, 2.85], ["Ga", 0.05, 2.88, 2.83], ["Ga", -2.83, 2.88, -0.07], ["Ga", 2.9, 0.04, 2.83], ["Ga", 2.89, -2.83, -0.07], ["Ga", -2.84, 0.04, -2.91], ["Ga", 0.06, -2.84, -2.91], ["Ga", 2.88, 2.88, -0.01], ["Ga", 0.01, 2.88, -2.89], ["Ga", 2.89, 0.01, -2.9]], "0": [["As", -1.45, -1.45, -1.47], ["As", -1.44, 1.48, 1.45], ["As", 1.48, -1.44, 1.45], ["As", 1.46, 1.46, -1.46], ["Ga", -2.84, -2.84, -0.01], ["Ga", 0.01, -2.84, 2.84], ["Ga", -2.84, 0.01, 2.84], ["Ga", -2.84, 0.02, -2.87], ["Ga", 0.02, -2.84, -2.87], ["Ga", 2.87, -2.84, -0.02], ["Ga", 2.87, 0.02, 2.84], ["Ga", -2.84, 2.87, -0.02], ["Ga", 0.02, 2.87, 2.84], ["Ga", 0.02, 2.87, -2.87], ["Ga", 2.87, 0.02, -2.87], ["Ga", 2.87, 2.87, -0.01]]}}}, "notes": {"on all the methods": ["Charges from +2 to −2 were calculated, in a supercell of 64 atoms whose images lie 11.3 Å apart. There, at one mean-value k-point, away from Γ, VASP relaxed 34 defect structures with PBEsol, and then, with r²SCAN, the best at each charge that the defect held. A relaxation stops, often at its first step in the second functional, once it is predicted to gain under 4 meV more in the first or 8 meV in the second (16 after its first step), and that gain is counted. One that runs out of steps may have up to 50 meV left. The size correction (after Kumagai and Oba) uses a static permittivity of 13.1. Of the structures in PBEsol, 16 began from random distortions, at charges of +2, +1, 0 and −1. Where PBEsol left other forms near the best there, the lowest few were relaxed in r²SCAN too. That stage found no clearly lower state that is counted.", "Only the nearest neighbours are listed, so longer bonds may be left out.", "Every value leaves out spin–orbit coupling, which in r²SCAN narrows the host's gap by 0.10 eV (10%). It is strong in the 5d shell of Ta, so any level or spin that involves that shell is less sure.", "The host was relaxed with its symmetry kept. On a coarser k-mesh that both codes took, VASP's gap with the supercell's PAW files differs from our DFT code's in HSE06 by −0.015 eV (−1.0%), and in DD-RSH-CAM by −0.066 eV (−3.8%). The conduction-band bottom is set by our DFT code's gap, so depths below it from VASP's cells would change by as much against VASP's own.", "DD-RSH-CAM's share of exact exchange comes from the electronic permittivity in r²SCAN, and wasn't made self-consistent. Fitted to the screening in the random-phase approximation on r²SCAN's bands, its inverse range is 1.20 Å⁻¹.", "The search can still miss a lower structure. In 91 settled defects of a random sample, twelve further random starting structures at each charge that they held lowered the least energy at some Fermi level by over 0.1 eV in 11, in r²SCAN's first supercell. The median of those falls was 0.4 eV (17% of the gap), and the largest 1.9 eV. Counting unstable charges too, 27 of 424 states fell by over 0.1 eV. This record's values include no such further random structures.", "To scale any error here, 0.1 eV is 6.7% of this crystal's gap in HSE06. The tests and other runs of ours that the methods' notes cite mostly used earlier builds of the programs."], "on r²SCAN": ["Aligned by the mean electrostatic potential, HSE06's valence-band top lies 0.17 eV below r²SCAN's, and its conduction-band bottom 0.25 eV above r²SCAN's, whose gap is 1.06 eV with the supercell's settings. Unless it is said below, a deep level stays put while those edges move, so its depth changes by that edge's shift.", "With r²SCAN, VASP also relaxed the states that are stable or nearly so in a larger supercell, of 128 atoms whose images lie 16.0 Å apart, and corrected them likewise. That changed their energies by +0.07 eV at +2, +0.02 eV at +1 and +0.01 eV at 0. In that cell they and the perfect crystal were last relaxed with four k-points in place of one, which by itself changed their energies by up to 0.02 eV. The results include those changes, while the structures and the relaxation that follows a capture are the first cell's. Any other charge takes the change of the nearest one that was repeated. Counting from the valence-band top, the first cell alone gave (+2/+1) at 0.29 eV; (+1/0) at 0.60 eV.", "No negative state was found to be stable in the gap (though the crossing (0/−1) lies only 0.42 eV inside the conduction band).", "At a charge of +2, it has 4 As at 2.47 Å, where Al had 4 As at 2.45 Å. At a charge of +1, with one unpaired electron and 76% of the atoms' spin on one Ta, it has 4 As at 2.51 Å, where Al had 4 As at 2.45 Å. At a charge of 0, with two unpaired electrons and 76% of the atoms' spin on one Ta, it has 4 As at 2.52 Å, where Al had 4 As at 2.45 Å.", "These energies put the crystal 2 meV per atom above its competing phases of other formulas, which is within the functional's error, so it is taken as level with them, which narrows the chemical potentials' range or fixes them.", "At a charge of +1 the defect can capture an electron from the conduction-band bottom, which frees 0.89 eV. The atoms then move, by 1.1 amu^½ Å in mass-weighted distance, and give 0.09 eV to phonons, so the emission peaks at 0.80 eV. Of that relaxation, 0.02 eV is the correction for the cell's size, mostly for the ions' polarisation beyond it. The motion and its forces are only those within the cell. They relax too little within the cell for the phonons' energy to be told from noise, but by a classical estimate the band is 0.16 eV wide at half its height at 300 K. As it came, that energy is 25 meV, for a Huang–Rhys factor of 3.5, which is only for information. The two states' parabolas cross 1.8 eV up, which is the classical barrier to capture without light. Any error in HSE06's gap passes into these energies. This isn't the light of a transition within Ta's own d or f shells, which wasn't calculated. With so little relaxation the barrier can't be told from noise either. In our tests of an earlier version of this method in GaN, emission peaks were 0.15 to 0.9 eV too low, or 4 to 26% of its gap.", "Where Ta has a partly filled d or f shell, its levels are less sure, since r²SCAN misplaces such a shell. At a charge of −2 a state with two unpaired electrons lay lowest in PBEsol, but had some of its charge in a band. So the one that was kept, with no unpaired electrons, may be an excited state, and that charge more stable than it seems. That near the valence-band top, and at so high a charge, (+2/+1) may not lie in the gap at all, given the error of the correction for the cell's size.", "No formation energy is given at a charge of −2, where the spin that lay lowest in PBEsol had some of its charge in a band, so that the one that was kept may be an excited state.", "At a charge of −1, where it isn't stable, the last carriers may be the band's own, which only so small a cell holds near the defect.", "The chemical potentials rest on energies at 0 K in r²SCAN, by our DFT code, of the elements, the host and any competing phases, each relaxed within its symmetry and searched for lower magnetic states in small cells. Those phases were picked from lists of known and predicted crystals by earlier calculations and learned potentials' estimates, so one may have been missed. Unmeasured cells that seem to be only the host with a little of the guest weren't counted.", "The formation energy depends only on the difference between the two chemical potentials, and other pairs may give the same."], "on HSE06": ["Our DFT code then relaxed the perfect cell and six of the defect's structures in HSE06, on the same lattice. The perfect cell's atoms hardly moved. The valence-band top and the gap of 1.48 eV are HSE06's by our DFT code for the crystal's own cell, whose atoms were relaxed likewise, but on a k-mesh and with its symmetry kept. That hardly changed the gap.", "At each structure's end our DFT code searched for a lower electronic state, with the net spin free. The atoms were held in that search, so it can miss a state that is lower only once they have moved. At a charge of −2 it found a state 0.12 eV lower, with a net moment of 2.0 μB, which isn't counted, since a carrier is in a band or a wide orbital there, which gains too much by exchange with itself in so small a cell.", "With r²SCAN, VASP also relaxed the states that are stable or nearly so in a larger supercell, of 128 atoms whose images lie 16.0 Å apart, and corrected them likewise. That changed their energies by +0.07 eV at +2, +0.02 eV at +1 and +0.01 eV at 0. In that cell they and the perfect crystal were last relaxed with four k-points in place of one, which by itself changed their energies by up to 0.02 eV. HSE06 wasn't run in that cell, and its energies at those charges are given the same changes. Any other charge takes the change of the nearest one that was repeated.", "As the Fermi level rises through the gap, the defect's charge goes from +2 to +1, then 0. (+2/+1) lies 0.16 eV above the valence-band top and 1.32 eV below the conduction-band bottom. (+1/0) lies 0.62 eV above the valence-band top and 0.86 eV below the conduction-band bottom. No negative state was found to be stable in the gap (though the crossing (0/−1) lies only 0.25 eV inside the conduction band).", "Counting from the valence-band top, the study from r²SCAN's energies, in the same gap, has (+2/+1) at 0.23 eV; (+1/0) at 0.60 eV.", "At a charge of +2, it has 4 As at 2.49 Å, where Al had 4 As at 2.45 Å. At a charge of +1, with one unpaired electron and 74% of the atoms' spin on one Ta, it has 4 As at 2.51 Å, where Al had 4 As at 2.45 Å. At a charge of 0, with two unpaired electrons and 69% of the atoms' spin on one Ta, it has 4 As at 2.52 Å, where Al had 4 As at 2.45 Å.", "The defect's own relaxation in HSE06 gained 0.01 eV at +2, 0.00 eV at +1, 0.00 eV at 0, 0.01 eV at −1 and 0.02 eV at −2.", "At a charge of +1 the defect can capture an electron from the conduction-band bottom, which frees 0.86 eV. The atoms then move, by 1.4 amu^½ Å in mass-weighted distance, and give 0.09 eV to phonons, so the emission peaks at 0.78 eV. Of that relaxation, 0.02 eV is the correction for the cell's size, mostly for the ions' polarisation beyond it. The motion and its forces are only those within the cell. They relax too little within the cell for the phonons' energy to be told from noise, but by a classical estimate the band is 0.16 eV wide at half its height at 300 K. As it came, that energy is 26 meV, for a Huang–Rhys factor of 3.3, which is only for information. The two states' parabolas cross 1.7 eV up, which is the classical barrier to capture without light. Any error in HSE06's gap passes into these energies. This isn't the light of a transition within Ta's own d or f shells, which wasn't calculated. With so little relaxation the barrier can't be told from noise either. This hybrid's light, as it's calculated here, wasn't checked against measurement.", "Where Ta has a partly filled d or f shell, its levels are less sure, since its starting structures and spins come from semilocal functionals, and a hybrid too can misplace such a shell. That near the valence-band top, and at so high a charge, (+2/+1) may not lie in the gap at all, given the error of the correction for the cell's size."], "on DD-RSH-CAM": ["Our DFT code then relaxed the perfect cell and six of the defect's structures in DD-RSH-CAM, on the same lattice. The perfect cell's atoms moved by up to 0.01 Å, which gained 0.00 eV, and the defect's structures were given the same moves beforehand. The valence-band top and the gap of 1.71 eV are DD-RSH-CAM's by our DFT code for the crystal's own cell, whose atoms were relaxed likewise, but on a k-mesh and with its symmetry kept. That hardly changed the gap. DD-RSH-CAM's share of exact exchange falls from 100% at short range to 9% at long range, which is the inverse of the crystal's electronic permittivity, and is half way between at 0.4 Å.", "At each structure's end our DFT code searched for a lower electronic state, with the net spin free. The atoms were held in that search, so it can miss a state that is lower only once they have moved. At a charge of −2 it found a state 0.07 eV lower, with a net moment of 2.0 μB, which isn't counted, since a carrier is in a band or a wide orbital there, which gains too much by exchange with itself in so small a cell.", "With r²SCAN, VASP also relaxed the states that are stable or nearly so in a larger supercell, of 128 atoms whose images lie 16.0 Å apart, and corrected them likewise. That changed their energies by +0.07 eV at +2, +0.02 eV at +1 and +0.01 eV at 0. In that cell they and the perfect crystal were last relaxed with four k-points in place of one, which by itself changed their energies by up to 0.02 eV. DD-RSH-CAM wasn't run in that cell, and its energies at those charges are given the same changes. Any other charge takes the change of the nearest one that was repeated.", "As the Fermi level rises through the gap, the defect's charge goes from +2 to +1, then 0. (+2/+1) lies 0.19 eV above the valence-band top and 1.52 eV below the conduction-band bottom. (+1/0) lies 0.62 eV above the valence-band top and 1.08 eV below the conduction-band bottom. No negative state was found to be stable in the gap (though the crossing (0/−1) lies only 0.05 eV inside the conduction band).", "Counting from the valence-band top, the study from r²SCAN's energies, in HSE06's gap of 1.5 eV, has (+2/+1) at 0.23 eV; (+1/0) at 0.60 eV. That puts (+2/+1) 1.25 eV and (+1/0) 0.89 eV below HSE06's conduction-band bottom.", "At a charge of +2, it has 4 As at 2.49 Å, where Al had 4 As at 2.44 Å. At a charge of +1, with one unpaired electron and 74% of the atoms' spin on one Ta, it has 4 As at 2.50 Å, where Al had 4 As at 2.44 Å. At a charge of 0, with two unpaired electrons and 70% of the atoms' spin on one Ta, it has 4 As at 2.52 Å, where Al had 4 As at 2.44 Å.", "The defect's own relaxation in DD-RSH-CAM gained 0.01 eV at +2, 0.00 eV at +1, 0.00 eV at 0, 0.01 eV at −1 and 0.03 eV at −2.", "At a charge of +1 the defect can capture an electron from the conduction-band bottom, which frees 1.08 eV. The atoms then move, by 1.3 amu^½ Å in mass-weighted distance, and give 0.09 eV to phonons, so the emission peaks at 1.00 eV. Of that relaxation, 0.02 eV is the correction for the cell's size, mostly for the ions' polarisation beyond it. The motion and its forces are only those within the cell. They relax too little within the cell for the phonons' energy to be told from noise, but by a classical estimate the band is 0.16 eV wide at half its height at 300 K. As it came, that energy is 27 meV, for a Huang–Rhys factor of 3.3, which is only for information. The two states' parabolas cross 2.8 eV up, which is the classical barrier to capture without light. Any error in DD-RSH-CAM's gap passes into these energies. This isn't the light of a transition within Ta's own d or f shells, which wasn't calculated. With so little relaxation the barrier can't be told from noise either. This hybrid's light, as it's calculated here, wasn't checked against measurement.", "Where Ta has a partly filled d or f shell, its levels are less sure, since its starting structures and spins come from semilocal functionals, and a hybrid too can misplace such a shell. That near the valence-band top, and at so high a charge, (+2/+1) may not lie in the gap at all, given the error of the correction for the cell's size.", "These further numbers aren't settled. Another state at a charge of −2 isn't counted, since a carrier is held only weakly or loosely, and a distortion that wasn't calculated might trap it. If it is counted, then by DD-RSH-CAM's own states, at +2, +1, 0, −1 and −2, the uncounted state at a charge of −2 misses being stable by 0.48 eV. The energy of so spread an electron depends on the cell. At its one k-point, the perfect crystal's lowest empty level lies 0.39 eV above the conduction-band bottom, and the electron gains up to 0.15 eV by exchange with itself."]}, "run_times": ["HSE06 single point, with a search for lower states, in our DFT code, 2 runs (64 atoms): 180 to 424 s each on 8 vCPUs (AMD EPYC, Intel Xeon).", "HSE06 relaxation, with a search for lower states, in our DFT code, 7 runs (64 atoms): 117 to 5,607 s each on 8 vCPUs (AMD EPYC, Intel Xeon).", "HSE06 band edges of the host in our DFT code, 2 runs (16 atoms): 17 to 40 s each on 16 vCPUs (AMD EPYC, Intel Xeon).", "HSE06 relaxation of the host's own cell in our DFT code (16 atoms): 37 s on 16 vCPUs (Intel Xeon).", "DD-RSH-CAM single point, with a search for lower states, in our DFT code, 2 runs (64 atoms): 259 to 636 s each on 8 vCPUs (AMD EPYC, Intel Xeon).", "DD-RSH-CAM relaxation, with a search for lower states, in our DFT code, 7 runs (64 atoms): 169 to 3,528 s each on 8 vCPUs (AMD EPYC, Intel Xeon).", "DD-RSH-CAM band edges of the host in our DFT code (16 atoms): 20 s on 16 vCPUs (AMD EPYC).", "DD-RSH-CAM relaxation of the host's own cell in our DFT code (16 atoms): 61 s on 8 vCPUs (AMD EPYC).", "DD-RSH-CAM band edges of the host in our DFT code (16 atoms): 48 s on 8 vCPUs (AMD EPYC).", "HSE06 single point of a reference in our DFT code, 2 runs (1 atoms): 11 to 13 s each on 8 vCPUs (AMD EPYC).", "r²SCAN single point, with a search for lower states, in our DFT code, 4 runs (64 atoms): 52 to 259 s each on 8 vCPUs (AMD EPYC, Intel Xeon).", "r²SCAN single point of a reference in our DFT code, 2 runs (1 atoms): 2 to 4 s each on 8 vCPUs (AMD EPYC).", "G₀W₀ of the host in our DFT code (16 atoms): 36 s on 16 vCPUs (Intel Xeon).", "G₀W₀ of a doped supercell in our DFT code (64 atoms): 209 s on 16 vCPUs (Intel Xeon)."]}